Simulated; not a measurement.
{"formula": "CaYNi4P4", "space_group": "P4/mmm", "property": "Bader charges", "method": {"name": "r²SCAN, with Bader's analysis of the density", "program": "our DFT code", "known_error": "In our tests on over 100 crystals, our DFT code's and VASP's mean charges of an element differed by 0.01 e in the median, and by about 0.3 e at most, in perchlorates, where our DFT code's match a calculation with all the electrons."}, "notes": ["Sites are numbered by element in the order of the structure's list, and are given only where an element's atoms differ by 0.05 e or more.", "A Bader charge is not an oxidation state: in a salt it's usually smaller, and in an alloy it also counts how the atoms share the space.", "Our own script averages the atoms' charges, and gives any maximum of the density on a bond between two like atoms of a non-metal or metalloid to those atoms.", "Electrons between the atoms, as in an electride, count as an atom's unless the density has a maximum there."], "values": {"mean_charges_e": {"Ca": 1.37, "Y": 1.72, "Ni": -0.02, "P": -0.76}, "charges_of_unlike_sites_e": {"P1": -0.79, "P2": -0.72}, "mean_basin_volumes_Å3": {"Ca": 11.8, "Y": 13.8, "Ni": 11.7, "P": 16.8}}, "structure": {"cell": {"a": 3.874, "c": 9.324}, "sites": [["Ca", "1a", 0, 0, 0], ["Y", "1d", 0.5, 0.5, 0.5], ["Ni", "4i", 0, 0.5, 0.2513], ["P", "2g", 0, 0, 0.3758], ["P", "2h", 0.5, 0.5, 0.1247]], "relaxed_in": "r²SCAN", "starting_structure": "a calculated one, made by putting other elements into a structure from the Materials Project or the Crystallography Open Database and relaxing it with the learned potential PET-OMat"}, "ground_state": {"method": "r²SCAN", "program": "our DFT code", "energy_above_hull_meV_per_atom": 0, "magnetic_order": "none"}, "run_times": {"this_property": ["Our DFT code, r²SCAN single point with Bader charges (10 atoms, 648 k-points): 36 s on 4 vCPUs (AMD EPYC)."]}}